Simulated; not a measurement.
{"formula": "ScGa", "space_group": "Pm-3m", "property": "plasma frequency and Fermi velocity", "method": {"name": "r²SCAN", "program": "The DFT code and BoltzTraP2 26.3.1", "known_error": "In our tests on 28 metals, its plasma frequencies missed the measured ones by 13% in the median and were mostly too high, most of all in the magnets Fe and FeSn, at 1.7 and 2.6 times the measured."}, "notes": ["BoltzTraP2 interpolated the bands from 204 irreducible k-points. The sums over the Fermi surface are at 300 K, without spin–orbit coupling. The plasma frequency is Drude's, unscreened. All electrons are taken to have one mean free path λ, which isn't calculated. Correlations that make electrons heavier are left out."], "structure": {"cell": {"a": 3.339}, "sites": [["Sc", "1a", 0, 0, 0], ["Ga", "1b", 0.5, 0.5, 0.5]], "relaxed_in": "r²SCAN", "starting_structure": "a guess, made by putting other elements into another crystal's structure, and relaxing or resizing it with learned potentials"}, "values": {"plasma_frequency_eV": 3.82, "rms_fermi_velocity_1e5_m_per_s": 5.1, "resistivity_times_mean_free_path_1e-16_ohm_m2": 19.9}, "ground_state": {"method": "r²SCAN", "program": "dft", "energy_above_hull_meV_per_atom": 52, "magnetic_order": "none"}, "notes_on_the_results": {"notes": ["On their own k-mesh, these sums have 0.40 states per eV and atom at the Fermi level.", "The remaining notes are on the crystal's structure and ground state.", "The crystal lies 52 meV per atom above another structure of this formula, a measured one (COD 2310243) in space group Cmcm."]}, "run_times": {"this_property": ["r²SCAN single point with band energies, 3 runs (2 atoms, 1,372 k-points): from 5 s (bands at 85 k-points) to 8 s (bands at 320 k-points) on 4 vCPUs (Intel Xeon), summing to 21 s.", "BoltzTraP2, band interpolation and Boltzmann transport, 2 runs (2 atoms, 3 bands): 7 s (85 irreducible k-points) and 10 s (204 irreducible k-points) on 4 vCPUs (AMD EPYC).", "Together these used 2.5 vCPU-minutes."]}}